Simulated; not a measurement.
{"formula": "C22H28MnN4O6", "space_group": "P-1", "property": "magnetic ground state among collinear orders", "method": {"name": "r²SCAN+rVV10", "program": "dft", "known_error": "On insulators without a U in our tests, it told rightly whether a magnet has a net moment or is an antiferromagnet in 124 of 135, missed measured ordered moments by 0.4 μB on average, and gave an order to 9 of 22 that really have none. Its competing phases and elements may have used any of our builds. Put on one zero, their energies agreed within 0.13 meV per atom in nine of ten, but about one magnetic run in fifty ended in another state."}, "notes": ["The moments are spins alone, and a site's is that within a sphere whose radius is about 0.4 of its atom's shortest bond.", "Without a U, the gap in r²SCAN+rVV10 of a compound with moments on an open d shell can be several times too narrow."], "caution": "Some of these results are doubtful; see the notes after them.", "values": {"magnetic_order": "ferromagnetic", "kind_of_order_is_decided_in_this_method": false, "net_moment_μB_per_formula_unit": 5.0, "magnetisation_T": 0.11, "site_moments_μB": {"Mn": 4.23}, "list_of_orders": [{"order": "spins opposed in all of the Mn–Mn pairs at 5.54 Å, all at 9.23 Å and none at 10.60 Å", "energy_meV_per_magnetic_atom": -0.2}, {"order": "spins opposed in all of the Mn–Mn pairs at 5.54 Å, all at 9.23 Å and all at 10.60 Å", "energy_meV_per_magnetic_atom": -0.2}, {"order": "spins opposed in all of the Mn–Mn pairs at 5.54 Å, none at 9.23 Å and none at 10.60 Å", "energy_meV_per_magnetic_atom": -0.2}, {"order": "spins opposed in all of the Mn–Mn pairs at 5.54 Å, none at 9.23 Å and all at 10.60 Å", "energy_meV_per_magnetic_atom": -0.2}, {"order": "parallel spins", "energy_meV_per_magnetic_atom": 0}]}, "structure": {"cell": {"a": 5.539, "b": 9.225, "c": 10.6, "alpha": 92.86, "beta": 93.92, "gamma": 101.02}, "sites": [["N", "2i", -0.0107, 0.2242, 0.0869], ["N", "2i", 0.1281, 0.4435, 0.1852], ["H", "2i", 0.0698, 0.387, 0.4257], ["H", "2i", 0.1386, 0.9358, 0.5234], ["H", "2i", 0.1854, 0.4579, 0.8562], ["H", "2i", 0.2009, 0.7613, 0.4799], ["H", "2i", 0.1832, 0.6522, 0.2707], ["H", "2i", 0.2393, 0.3341, 0.6347], ["H", "2i", 0.2323, 0.123, 0.8278], ["H", "2i", 0.3662, 0.7364, 0.9784], ["H", "2i", 0.3498, 0.277, 0.1837], ["H", "2i", 0.3762, 0.1677, 0.4174], ["H", "2i", 0.4075, 0.8609, 0.6914], ["H", "2i", 0.4651, 0.0607, 0.8823], ["H", "2i", 0.4397, 0.6147, 0.1958], ["H", "2i", 0.4788, 0.1244, 0.6564], ["Mn", "1a", 0, 0, 0], ["C", "2i", 0.1068, 0.5558, 0.8654], ["C", "2i", 0.191, 0.6924, 0.9261], ["C", "2i", 0.1819, 0.9216, 0.2664], ["C", "2i", 0.1784, 0.3091, 0.1543], ["C", "2i", 0.2587, 0.4371, 0.4582], ["C", "2i", 0.2849, 0.8785, 0.4962], ["C", "2i", 0.2942, 0.5678, 0.2551], ["C", "2i", 0.354, 0.4087, 0.5771], ["C", "2i", 0.3829, 0.9382, 0.3741], ["C", "2i", 0.403, 0.5286, 0.3801], ["C", "2i", 0.4866, 0.8992, 0.6043], ["O", "2i", 0.0345, 0.1378, 0.7144], ["O", "2i", 0.2461, 0.9699, 0.1604], ["O", "2i", 0.3276, 0.1062, 0.9077]], "relaxed_in": "r²SCAN+rVV10", "starting_structure": "a measured one from the Crystallography Open Database"}, "ground_state": {"method": "r²SCAN+rVV10", "program": "dft", "energy_above_hull_meV_per_atom": 139}, "notes_on_the_results": {"notes": ["By their coarse meshes of k-points, the list's energies can be several meV off.", "The lowest orders that were compared lie within 1 meV per magnetic atom of each other, so in this method the crystal would order only below about 10 K, if at all, unless other pairs of spins couple more strongly.", "The magnetic order is undecided, since the lowest states are too close to rank with confidence. One of them has opposed spins and no net moment, and the values are for another.", "No state is clearly lower than this one, of those found from eight collinear starts. The list's distances and energies, per Mn, are from rougher runs with fewer k-points, on the structure relaxed from parallel spins. With the full k-points, and relaxed only where that promised a gain, the best other state lies 0.2 meV per Mn lower. That is so slight that parallel spins are shown by convention. The list leaves out further states, from 0.0 up.", "Holding a net 1 μB per Mn in place of 5 costs 1.9 eV with no atom moved, so that wasn't relaxed. Holding a net 3 μB per Mn in place of 5 costs 1.6 eV with no atom moved, so that wasn't relaxed."]}}